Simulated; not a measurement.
{"formula": "Rb3Ca2PuO6", "space_group": "C2/m", "property": "effective masses", "method": {"name": "r²SCAN without spin–orbit coupling or phonons, as the bare bands' conductivity masses, averaged over each edge's carriers at 300 K", "program": "The DFT code and BoltzTraP2 26.3.1"}, "notes": ["A carrier's mass is the harmonic mean over directions.", "The distance to the next band is the least at one k-point, among the states within 0.1 eV of the edge.", "The masses are averaged over magnetic domains.", "The moments are held in their order, which a real crystal may have lost at 300 K. Another order, even of nearly the same energy, can halve or double a heavy mass.", "Values are capped at 50 mₑ. A heavier mass is only rough, and the interpolation's noise can make it far too light.", "In reality an actinide's 5f bands are much changed by spin–orbit coupling and by correlation, which are left out, so the figures for any edge that is made of them are only a rough guide.", "The remaining notes are on the crystal's structure and ground state.", "A partly filled 5f shell has several states in r²SCAN, and a calculation can end in one that is up to 0.1 eV per atom above the lowest, with another gap and another ranking of the magnetic orders.", "r²SCAN puts the filled 5f levels of plutonium too high and the empty ones too low, so the real gap may be much wider than r²SCAN's, as it was by 1.5 to 2 eV in our tests of three dioxides.", "r²SCAN can choose the wrong magnetic order, or give one to a crystal that really has none."], "caution": "Some of these results are doubtful; see the notes after them.", "values": {"electron_mass_mₑ": "over 50", "electron_masses_by_direction_mₑ": {"along [101]": "over 50", "along b": "over 50", "at 7° from [10−1]": "over 50"}, "electron_density_of_states_mass_mₑ": 28, "effective_density_of_conduction_states_at_300_K_per_cm3": 3.7e+21, "distance_to_the_next_conduction_band_of_its_spin_eV": 0.37, "hole_mass_mₑ": 15, "hole_masses_by_direction_mₑ": {"along b": 8.3, "at 10° from the normal to the bc plane": 17, "at 10° from c": 43}, "hole_density_of_states_mass_mₑ": 11, "effective_density_of_valence_states_at_300_K_per_cm3": 8.6e+20, "distance_to_the_next_valence_band_of_its_spin_eV": 0.01}, "structure": {"cell": {"a": 6.054, "b": 10.478, "c": 6.771, "beta": 107.26}, "sites": [["Rb", "2a", 0, 0, 0], ["Rb", "4g", 0, 0.3275, 0], ["Ca", "4h", 0, 0.1664, 0.5], ["Pu", "2d", 0, 0.5, 0.5], ["O", "4i", 0.2565, 0, 0.6805], ["O", "8j", 0.2115, 0.3481, 0.6778]], "relaxed_in": "r²SCAN", "starting_structure": "a calculated one from the Alexandria database"}, "ground_state": {"method": "r²SCAN", "program": "dft", "energy_above_hull_meV_per_atom": 0, "magnetic_order": "antiferromagnetic"}, "notes_on_the_results": {"notes": ["Electrons: 200 mₑ along [101], 5400 along b and 20000 at 7° from [10−1], with a harmonic mean of 560. Their density-of-states mass, with all bands and valleys, is 27.9 mₑ. At the edge's own wavevector, the next band of its spin lies 0.38 eV higher. Among the states within 0.1 eV of the edge, that vertical distance falls to about 0.37 eV.", "The gap of these bands, 1.37 eV, is well under HSE06's, 3.16, so their edges may be other states than the real ones, or have other shapes.", "The magnetic cell is twice as large as the crystal's primitive cell. That folds the bands, so the next band can be the same one, brought from another wavevector.", "The remaining notes are on the crystal's structure and ground state.", "The ground state's moments on plutonium are the spins alone, without the orbital moments that spin–orbit coupling brings. The real moments on plutonium, and their order, may be quite different, or they may vanish."], "on_the_method": {"known_error": "We have no test on magnets or on bands as narrow as its electrons' and holes', whose masses depend strongly on the functional, and whose real carriers often hop as small polarons."}}, "run_times": {"this_property": ["r²SCAN single point with band energies, 4 runs (24 atoms, 90 k-points, spin-polarised): from 6.7 min to 8.8 min (both of those: bands at 320 k-points) on 16 vCPUs (AMD EPYC), summing to 33 min.", "BoltzTraP2, band interpolation and Boltzmann transport (24 atoms, 10 bands, 248 irreducible k-points): 3 s on 4 vCPUs (AMD EPYC).", "Together these used 8.7 vCPU-hours."]}}